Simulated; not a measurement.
{"formula": "Ba5RhIn", "space_group": "C2/c", "property": "magnetic ground state among collinear orders", "method": {"name": "r²SCAN", "program": "dft", "known_error": "On metals with no moment on V to Ni or in an f shell in our tests, it told rightly whether a magnet has a net moment or is an antiferromagnet in 4 of 7, gave moments to 7 of 18 that have no magnetic order, and made weak magnets' moments several times too large. Its competing phases and elements may have used any of our builds. Put on one zero, their energies agreed within 0.13 meV per atom in nine of ten, but about one magnetic run in fifty ended in another state."}, "notes": ["The moments are spins alone, and a site's is that within a sphere whose radius is about 0.4 of its atom's shortest bond.", "r²SCAN can give a metal moments that are too large, or that the real one lacks, and can choose the wrong order."], "caution": "Some of these results are doubtful; see the notes after them.", "structure": {"cell": {"a": 9.674, "b": 13.447, "c": 10.798, "beta": 105.95}, "sites": [["Ba", "4e", 0, 0.1002, 0.25], ["Ba", "8f", 0.1283, 0.1908, 0.6177], ["Ba", "8f", 0.1831, 0.4299, 0.9687], ["Rh", "4a", 0, 0, 0], ["In", "4e", 0, 0.3722, 0.25]], "relaxed_in": "r²SCAN", "starting_structure": "a calculated one from the Alexandria database"}, "values": {"magnetic_order": "antiferromagnetic", "kind_of_order_is_decided_in_this_method": true, "net_moment_μB_per_formula_unit": 0.0, "site_moments_μB": {"In": [0.24, -0.24]}, "list_of_orders": [{"order": "the ground state's order (spins opposed in none of the In–In pairs at 6.43 Å and all at 6.96 Å)", "energy_meV_per_magnetic_atom": -25}, {"order": "spins opposed in none of the In–In pairs at 6.43 Å and half at 6.96 Å", "energy_meV_per_magnetic_atom": -22}, {"order": "spins opposed in half of the In–In pairs at 6.43 Å and half at 6.96 Å", "energy_meV_per_magnetic_atom": -15.3}, {"order": "spins opposed in half of the In–In pairs at 6.43 Å and none at 6.96 Å", "energy_meV_per_magnetic_atom": -11.0}, {"order": "parallel spins (0.1 μB on In)", "energy_meV_per_magnetic_atom": 0}]}, "ground_state": {"method": "r²SCAN", "program": "dft", "energy_above_hull_meV_per_atom": 51}, "notes_on_the_results": {"notes": ["By their coarse meshes of k-points, the list's energies can be several meV off.", "In a separate calculation of its elastic constants at 0 K, a strain lowered the structure's energy, so it came out mechanically unstable. These values are for it undistorted.", "Spins are parallel out to 6.40 Å, and opposed in all of the In–In pairs at 7.00 Å and in all at 8.28 Å. The spins form alternating (100) layers, 4.7 Å apart.", "This is the lowest state found from ten collinear starts. The list's distances and energies, per In, are from rougher runs with fewer k-points, on the structure relaxed from parallel spins. With the two compared states relaxed and with the full k-points, this state lies 29 meV per In below parallel spins. The list leaves out further states, from −1.9 up."]}}